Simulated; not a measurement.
{"formula": "CaIrAl2", "space_group": "Pnma", "property": "optical response and colour of a metal", "method": {"name": "r²SCAN", "program": "dft", "known_error": "In our tests on 21 metals, its reflectance near 633 nm missed the measured one by 4 percentage points in the median, but by 19 to 28 in copper, TiN and AuAl₂, and in an earlier test by 38 in VN."}, "notes": ["The spectrum is that of independent particles, without local fields or spin–orbit coupling. The free electrons' damping isn't calculated, but taken as 0.1 eV. The transitions between bands are smeared by 0.1 eV, and their lifetimes, which would smooth peaks and dips, are left out.", "A reflectance is a flat surface's at normal incidence, and the colour is that of its mirror reflection in daylight. They and ε are means over polarisations. The film is free-standing and has that mean ε, and the sunlight is AM1.5G. The sphere is far smaller than the wavelength, and a value for a range is a mean over photon energy. The dip is the lowest clear local minimum from 390 to 750 nm, and its place is only rough.", "The lowest plasmon is taken as the first energy at which ε₁ rises through zero with an ε₂ under 2, or under 5 if that zero is sharp. The strongest peak of energy loss can lie far higher. Over 8 eV ε₁ often grazes zero, so the plasmon can be many eV wide, and another zero could have counted. Its energy hasn't been tested against measurement."], "caution": "The crystal's structure or ground state is in some doubt; see the notes after the results.", "values": {"unscreened_plasma_energy_of_free_electrons_eV": 1.7, "least_unscreened_plasma_energy_over_polarisations_eV": 1.29, "polarisation_of_plasmon_and_onset": "along a", "lowest_plasmon_eV": 15.29, "interband_onset_eV": null, "reflectance_percent": {"450 nm": 44, "550 nm": 48, "633 nm": 49, "650 nm": 50}, "permittivity_at_633_nm": {"ε1": 2.7, "ε2": 17}, "dip_in_reflectance": {"wavelength_nm": 410, "reflectance_percent": 42}, "interband_ε2": {"0.5 eV": 39, "0.75 eV": 27, "1 eV": 28, "1.25 eV": 28, "1.5 eV": 21, "2 eV": 17, "3 eV": 11, "5 eV": 6.8}, "colour_CIELAB": {"L*": 75, "a*": 1, "b*": 4, "C*": 4}, "sunlight_absorbed_by_an_opaque_piece_percent": 50, "daylight_through_a_10_nm_film_percent": 29, "width_of_hyperbolic_range_eV": 0.0, "absorption_of_a_small_sphere_in_water_um2_per_um3": {"400 to 700 nm": 16, "700 to 1350 nm": 5.0}, "mean_interband_ε2_from_800_to_2500_nm": 28}, "structure": {"cell": {"a": 7.592, "b": 6.881, "c": 5.815}, "sites": [["Ca", "4c", 0.0375, 0.25, 0.1047], ["Ir", "4c", 0.3657, 0.25, 0.8555], ["Al", "8d", 0.1555, 0.0562, 0.596]], "relaxed_in": "r²SCAN", "starting_structure": "a guess, made by putting other elements into another crystal's structure, and relaxing or resizing it with learned potentials"}, "ground_state": {"method": "r²SCAN", "program": "dft", "energy_above_hull_meV_per_atom": 0, "magnetic_order": "none"}, "notes_on_the_results": {"notes": ["The free electrons' plasma energy is 1.70 eV (2.1 along a, 1.6 along b and 1.3 along c). The plasmon is given for light polarised along a, where the crystal conducts best. That polarisation's ε₁ first rises through zero at 0.19 eV, but with an ε₂ of 115 that is too damped to count as a plasmon. The lowest zero that is sharp, or has little loss, is the plasmon at 15.29 eV.", "For light polarised along a, the ε₂ of the transitions between bands is already over 1 at 0.3 eV, the lowest energy that is looked at, so no onset is given. A clear window, in which it stays under 1 just above the plasmon, is looked for only where the plasmon lies under 5 eV.", "At 633 nm, by axis, ε is −4.2 + 19i along a, 7.8 + 20i along b and 4.7 + 12i along c. Depending on the polarisation, it reflects 58% along a, 49% along b and 41% along c, a contrast of 17 points.", "The absorption of a small sphere of it in water has no strong, clear peak between 0.5 and 5 eV, but rises to 62 μm² per μm³ by 5 eV. The sphere's plasmon needs ε₁ near −3.5 and a small ε₂.", "From 1.27 eV to 5.98 eV, ε₁ is negative for one polarisation and positive for another, and that is the widest of several such stretches. But to count as hyperbolic it has to be larger in size than ε₂ in both, and no such range is 0.05 eV wide. Within that stretch it comes nearest at 3.68 eV, where ε is 0.05 + 8.4i along a, −5.0 + 14i along b and 2.9 + 9.5i along c.", "The remaining notes are on the crystal's structure and ground state.", "Learned potentials relaxed some other structures of this formula and put them higher, and DFT didn't calculate them, so one may still be lower."]}, "run_times": {"this_property": ["r²SCAN single point with independent-particle optics (16 atoms, 200 k-points, 100-point k-mesh for the optics, 195 bands, k·p interpolation between the k-points): 2.3 min on 4 vCPUs (AMD EPYC)."]}}